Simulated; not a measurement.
{"formula": "BaRe2O8·H2O", "space_group": "P-1", "property": "electric field gradients and quadrupole couplings", "method": {"name": "r²SCAN", "program": "dft", "known_error": "In our tests on 74 crystals, 83 quadrupole couplings of various elements lay typically 10% from the measured ones, and within 25% four times in five, though small ones can be far off."}, "notes": ["The gradients are for atoms at rest. Vzz is the tensor's principal value of largest size. A coupling is the size of eQVzz/h, for the isotope's tabulated quadrupole moment Q (Stone, IAEA, INDC(NDS)-0833, 2021). A site's number counts its element's sites in the structure's order. The gradients are calculated with harder PAW data than usual, which can change the gradients at elements other than Re by about a tenth.", "Spin–orbit coupling is left out, which can move the gradients at and beside Re. In our tests it moved some heavy elements' by next to nothing, and Bi's in Bi₂Se₃ by over half.", "Our tests had no ²H. Where water or a CH₃, NH₃ or NH₄ group turns, a measured coupling is an average, and can be far smaller.", "The remaining notes are on the crystal's structure and ground state.", "The gap in r²SCAN is typically 20 to 30% too narrow, by our tests."], "caution": "Some of these results are doubtful; see the notes after them.", "values": {"sites": {"Ba1": {"Vzz_1e21_V_per_m2": 6.11, "asymmetry": 0.36, "isotope": "137Ba", "quadrupole_coupling_size_MHz": 34.9, "highest_NQR_line_MHz": 17.8}, "Ba2": {"Vzz_1e21_V_per_m2": 6.34, "asymmetry": 0.74, "isotope": "137Ba", "quadrupole_coupling_size_MHz": 36.2, "highest_NQR_line_MHz": 19.7}, "Re1": {"Vzz_1e21_V_per_m2": 4.79, "asymmetry": 0.97, "isotope": "187Re", "quadrupole_coupling_size_MHz": 224, "highest_NQR_line_MHz": 59.7}, "Re2": {"Vzz_1e21_V_per_m2": 5.62, "asymmetry": 0.15, "Vzz_axis": "at 47° to its shortest bond (to O)", "isotope": "187Re", "quadrupole_coupling_size_MHz": 264, "highest_NQR_line_MHz": 78.7}, "Re3": {"Vzz_1e21_V_per_m2": -7.55, "asymmetry": 0.77, "Vzz_axis": "at 85° to its shortest bond (to O)", "isotope": "187Re", "quadrupole_coupling_size_MHz": 354, "highest_NQR_line_MHz": 97.3}, "Re4": {"Vzz_1e21_V_per_m2": -7.18, "asymmetry": 0.61, "Vzz_axis": "towards a neighbouring O", "isotope": "187Re", "quadrupole_coupling_size_MHz": 337, "highest_NQR_line_MHz": 95.0}, "O1": {"Vzz_1e21_V_per_m2": -13.3, "asymmetry": 0.81, "isotope": "17O", "quadrupole_coupling_size_MHz": 8.21, "highest_NQR_line_MHz": 2.24}, "O2": {"Vzz_1e21_V_per_m2": 2.8, "asymmetry": 0.19, "isotope": "17O", "quadrupole_coupling_size_MHz": 1.73, "highest_NQR_line_MHz": 0.516}, "O3": {"Vzz_1e21_V_per_m2": 2.68, "asymmetry": 0.18, "isotope": "17O", "quadrupole_coupling_size_MHz": 1.66, "highest_NQR_line_MHz": 0.494}, "O4": {"Vzz_1e21_V_per_m2": 2.93, "asymmetry": 0.34, "isotope": "17O", "quadrupole_coupling_size_MHz": 1.81, "highest_NQR_line_MHz": 0.532}, "O5": {"Vzz_1e21_V_per_m2": 3.13, "asymmetry": 0.33, "isotope": "17O", "quadrupole_coupling_size_MHz": 1.94, "highest_NQR_line_MHz": 0.569}, "O6": {"Vzz_1e21_V_per_m2": 3.25, "asymmetry": 0.05, "isotope": "17O", "quadrupole_coupling_size_MHz": 2.01, "highest_NQR_line_MHz": 0.603}, "O7": {"Vzz_1e21_V_per_m2": 3.04, "asymmetry": 0.03, "isotope": "17O", "quadrupole_coupling_size_MHz": 1.88, "highest_NQR_line_MHz": 0.564}, "O8": {"Vzz_1e21_V_per_m2": 3.09, "asymmetry": 0.32, "isotope": "17O", "quadrupole_coupling_size_MHz": 1.91, "highest_NQR_line_MHz": 0.563}, "O9": {"Vzz_1e21_V_per_m2": 2.96, "asymmetry": 0.14, "isotope": "17O", "quadrupole_coupling_size_MHz": 1.83, "highest_NQR_line_MHz": 0.547}, "O10": {"Vzz_1e21_V_per_m2": 3.24, "asymmetry": 0.22, "isotope": "17O", "quadrupole_coupling_size_MHz": 2.01, "highest_NQR_line_MHz": 0.596}, "O11": {"Vzz_1e21_V_per_m2": 3.38, "asymmetry": 0.42, "isotope": "17O", "quadrupole_coupling_size_MHz": 2.1, "highest_NQR_line_MHz": 0.609}, "O12": {"Vzz_1e21_V_per_m2": 2.87, "asymmetry": 0.12, "isotope": "17O", "quadrupole_coupling_size_MHz": 1.78, "highest_NQR_line_MHz": 0.532}, "O13": {"Vzz_1e21_V_per_m2": 2.82, "asymmetry": 0.15, "isotope": "17O", "quadrupole_coupling_size_MHz": 1.75, "highest_NQR_line_MHz": 0.521}, "O14": {"Vzz_1e21_V_per_m2": 3.01, "asymmetry": 0.27, "isotope": "17O", "quadrupole_coupling_size_MHz": 1.86, "highest_NQR_line_MHz": 0.551}, "O15": {"Vzz_1e21_V_per_m2": 2.91, "asymmetry": 0.46, "isotope": "17O", "quadrupole_coupling_size_MHz": 1.8, "highest_NQR_line_MHz": 0.52}, "O16": {"Vzz_1e21_V_per_m2": 3.01, "asymmetry": 0.2, "isotope": "17O", "quadrupole_coupling_size_MHz": 1.86, "highest_NQR_line_MHz": 0.555}, "O17": {"Vzz_1e21_V_per_m2": 3.04, "asymmetry": 0.25, "isotope": "17O", "quadrupole_coupling_size_MHz": 1.88, "highest_NQR_line_MHz": 0.557}, "O18": {"Vzz_1e21_V_per_m2": -13.7, "asymmetry": 0.83, "isotope": "17O", "quadrupole_coupling_size_MHz": 8.46, "highest_NQR_line_MHz": 2.3}, "H1": {"Vzz_1e21_V_per_m2": 3.59, "asymmetry": 0.12, "isotope": "2H", "quadrupole_coupling_size_MHz": 0.248, "highest_NQR_line_MHz": 0.193}, "H2": {"Vzz_1e21_V_per_m2": 3.51, "asymmetry": 0.12, "isotope": "2H", "quadrupole_coupling_size_MHz": 0.243, "highest_NQR_line_MHz": 0.189}, "H3": {"Vzz_1e21_V_per_m2": 3.79, "asymmetry": 0.11, "isotope": "2H", "quadrupole_coupling_size_MHz": 0.262, "highest_NQR_line_MHz": 0.204}, "H4": {"Vzz_1e21_V_per_m2": 3.69, "asymmetry": 0.11, "isotope": "2H", "quadrupole_coupling_size_MHz": 0.255, "highest_NQR_line_MHz": 0.199}}}, "structure": {"cell": {"a": 7.324, "b": 7.461, "c": 15.476, "alpha": 90.22, "beta": 95.51, "gamma": 91.1}, "sites": [["Ba", "2i", 0.2234, 0.3026, 0.3633], ["Ba", "2i", 0.2273, 0.6716, 0.8625], ["Re", "2i", 0.2322, 0.7925, 0.4945], ["Re", "2i", 0.2372, 0.1924, 0.9863], ["Re", "2i", 0.273, 0.6329, 0.1457], ["Re", "2i", 0.3179, 0.3465, 0.6499], ["O", "2i", 0.0116, 0.915, 0.7549], ["O", "2i", 0.0795, 0.861, 0.5659], ["O", "2i", 0.0802, 0.162, 0.0617], ["O", "2i", 0.1255, 0.6296, 0.4269], ["O", "2i", 0.1413, 0.3212, 0.9014], ["O", "2i", 0.1518, 0.4743, 0.201], ["O", "2i", 0.1973, 0.5161, 0.6948], ["O", "2i", 0.2059, 0.6144, 0.0364], ["O", "2i", 0.248, 0.3231, 0.5413], ["O", "2i", 0.2392, 0.8498, 0.1803], ["O", "2i", 0.2796, 0.1427, 0.6994], ["O", "2i", 0.2986, -0.0107, 0.9453], ["O", "2i", 0.3013, 0.9706, 0.4335], ["O", "2i", 0.42, 0.7036, 0.5547], ["O", "2i", 0.4309, 0.2966, 0.0373], ["O", "2i", 0.4492, 0.6058, 0.3396], ["O", "2i", 0.4954, 0.4085, 0.8389], ["O", "2i", 0.4842, 0.1434, 0.2437], ["H", "2i", 0.0589, 0.0067, 0.2108], ["H", "2i", 0.0909, 0.9967, 0.7255], ["H", "2i", 0.4043, 0.0629, 0.207], ["H", "2i", 0.4375, 0.9409, 0.723]], "relaxed_in": "r²SCAN", "starting_structure": "a measured one from the Crystallography Open Database"}, "ground_state": {"method": "r²SCAN", "program": "dft", "energy_above_hull_meV_per_atom": 0, "magnetic_order": "none"}, "notes_on_the_results": {"notes": ["By Löwdin's projections, Re2's d orbitals hold 4.59 electrons, and dxy + dx²−y² − (dxz + dyz)/2 − dz² is +0.01, with z along the axis of Vzz; Re3's d orbitals hold 4.57 electrons, and dxy + dx²−y² − (dxz + dyz)/2 − dz² is 0.00, with z along the axis of Vzz; Re4's d orbitals hold 4.58 electrons, and dxy + dx²−y² − (dxz + dyz)/2 − dz² is −0.01, with z along the axis of Vzz. These counts move charge from anions to cations, so they compare only between sites with like neighbours, and to about 0.03 electron. A positive imbalance makes Vzz more positive, but uneven p orbitals, which aren't counted, often outweigh it.", "Where the asymmetry is near 1, Vzz's sign and axis say little."]}, "run_times": {"this_property": ["r²SCAN single point with electric field gradients (56 atoms, 50 k-points, 800 eV cutoff): 2.7 min on 16 vCPUs (AMD EPYC).", "r²SCAN single point (56 atoms, 50 k-points): 69 s on 16 vCPUs (AMD EPYC).", "Together these used 61 vCPU-minutes."]}}